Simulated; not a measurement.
{"formula": "NaSbS2", "space_group": "C2/m", "property": "Bader charges", "method": {"name": "r²SCAN, with Bader's analysis of the density", "program": "our DFT code", "known_error": "In our tests on over 100 crystals, our DFT code's and VASP's mean charges of an element differed by 0.01 e in the median, and by about 0.3 e at most, in perchlorates, where our DFT code's match a calculation with all the electrons."}, "notes": ["A Bader charge is not an oxidation state: in a salt it's usually smaller, and in an alloy it also counts how the atoms share the space.", "Our own script averages the atoms' charges, and gives any maximum of the density on a bond between two like atoms of a non-metal or metalloid to those atoms.", "The values leave out spin–orbit coupling.", "The remaining notes are on the crystal's structure and ground state.", "A real form can lie above another if it is made at high pressure or temperature. DFT can also misrank two forms, as r²SCAN puts rutile above anatase, and hcp Co above bcc."], "caution": "The crystal's structure or ground state is in some doubt; see the notes after the results.", "values": {"mean_charges_e": {"Na": 0.86, "Sb": 1.25, "S": -1.06}, "mean_basin_volumes_Å3": {"Na": 9.4, "Sb": 22.3, "S": 31.3}}, "structure": {"cell": {"a": 12.773, "b": 5.571, "c": 5.897, "beta": 116.07}, "sites": [["Na", "4i", 0.1268, 0, 0.374], ["Sb", "4i", 0.3668, 0, 0.084], ["S", "4i", 0.1371, 0, 0.8767], ["S", "4i", 0.3786, 0, 0.6862]], "relaxed_in": "r²SCAN", "starting_structure": "a calculated one from the Materials Project"}, "ground_state": {"method": "r²SCAN", "program": "our DFT code", "energy_above_hull_meV_per_atom": 27, "magnetic_order": "none"}, "notes_on_the_results": {"notes": ["The remaining notes are on the crystal's structure and ground state.", "The crystal lies 27 meV per atom above another structure of this formula, one from the Materials Project in space group C2/c.", "Without spin–orbit coupling, a narrow gap in r²SCAN of a compound of Sb, Te, Hg or Tl can be too wide as well as too narrow."]}, "run_times": {"this_property": ["Our DFT code, r²SCAN single point with Bader charges (8 atoms, 200 k-points): 14 s on 4 vCPUs (AMD EPYC)."]}}